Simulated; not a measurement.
{"subject": "Diffusion of one Cu adatom on monolayer h-BN under 1.5% of biaxial tension", "series": ["Adatoms on monolayer h-BN under 1.5% of biaxial tension, in which the adatom changes", "Cu adatoms on monolayer h-BN, under strain, in which the biaxial strain changes"], "substrate": "The cell has B₂₅N₂₅ and one adatom, in 12.68 × 12.68 Å at 60°, and is 15.5 Å high. The sheet is free-standing, with no atom held, and its unstrained r²SCAN+rVV10 lattice constant is 2.499 Å. The clean slab was relaxed in each semilocal method, also from one random shake, which found nothing lower by over 0.02 eV.", "method": {"r²SCAN+rVV10": "Plane-wave PAW in the DFT code, with a cutoff of 510 eV (the middle of a smooth one), 2 × 2 k-points centred on Γ, Gaussian smearing of 0.01 eV extrapolated to zero, and a dipole correction. Spin is collinear, with a free moment. Each site and saddle is converged to 0.03 eV/Å on DFT's own forces, and each saddle's DFT curvature along its path is negative or nearly zero, unless a doubt says otherwise. Forces had an SCF tolerance of 1e-6 eV an atom, which is looser than the default. Each energy had the default, and the program's search for lower electronic states.", "rev-vdW-DF2": "Converged in the same way at its own lattice constant (+0.4%), with a cutoff of 510 eV. r²SCAN+rVV10's points didn't give its barriers, so it had a search of its own, from those paths.", "PBEsol": "Converged in the same way at its own lattice constant (+0.2%), with a cutoff of 510 eV. Its points began at r²SCAN+rVV10's, and it had no search of its own for other sites or paths.", "HSE06+D3(BJ)": "Single points on r²SCAN+rVV10's structures, at 510 eV, with the search for lower electronic states. D3 has its published weights, under which its coefficients can jump along a path, so the barriers are HSE06's without it. Only each route's highest saddle was repeated.", "search": "The learned potential PET-MAD-S v1.6.0 and then PET-OMat-S v1.0.0, corrected to this case's 17 r²SCAN+rVV10 points, proposed the structures. From 6 unlike places it found 1 site and traced 1 path between sites. Exchange with the surface's atoms isn't covered. Every energy here is DFT's, but which sites a saddle joins, and the stability of each point in other directions, rest on that corrected potential.", "left_out": "The energies have no zero-point or thermal part, and no spin–orbit coupling. The cell is neutral, and the surface has no defects but those named."}, "known_errors": ["Against 87 measured barriers on flat faces, mostly of metals, r²SCAN+rVV10's median error is 26% (0.08 eV), more often too high than too low, which misses our mark of 20%. Between cases that share an adatom or a substrate and differ by over 0.1 eV, it has the right order in 169 of 186 pairs, with a mean error of 47% of the mean difference. The measurements have errors too, and those of different laboratories sometimes differ severalfold. Only 9 of them aren't on metals (Ge(001), Si(001), TiO2(110), graphene), and there the median error is 31% (0.09 eV), or 26% in PBEsol.", "Against 26 measured adsorption energies of metal atoms, nearly all on metals, r²SCAN+rVV10's median error is 26% (0.53 eV; always guessing the measured median gives 15%), and it binds too strongly in 21. That misses our mark of 10%.", "A harder search from other starts, begun on another potential, was made for 10 random cases of this sort. It changed 1 of 8 barriers by over 0.03 eV (+0.03 eV), and 1 more had a value in only one of the searches. Rearranged structures are only met by chance, and it met one over 0.1 eV below the usual search's lowest in none of those cases. In one its lowest site was 0.4 eV (15%) higher.", "In 5 random cases on sheets, a wider cell changed barriers by a mean of 0.01 eV (2% of their mean size) and at most 0.02 eV, and adsorption energies by a mean of 0.03 eV (1% of their mean size) and at most 0.08 eV. In 1 case the larger cell gave no barrier."], "meanings": "An adsorption energy is from the clean slab and the free atom, and is negative where the atom binds. A barrier for hopping is the highest saddle on the lowest route that was found from the adatom's lowest site to a copy of it, less that site's energy. A structure counts as rearranged, and not as a site, if an atom of the slab has left its place, or if the adatom lies over 2 Å below where it would touch the slab from above (by covalent radii).", "energies_eV": {"barrier for hopping, in the easiest direction": {"r²SCAN+rVV10": 0.149, "rev-vdW-DF2": 0.093, "PBEsol": 0.128, "HSE06": 0.075}, "adsorption energy": {"r²SCAN+rVV10": -0.605, "rev-vdW-DF2": -0.385, "PBEsol": -0.517, "HSE06+D3(BJ)": -0.259}}, "agreement_between_methods": ["The barrier for hopping spans 0.074 eV among these 4 methods, or 67% of their mean size.", "The adsorption energy spans 0.346 eV among these 4 methods, or 78% of their mean size.", "They agree on the sign of each energy that more than one of them gives."], "rates_per_second": {"about": "At 25, 100, 250 and 400 °C, for crossing one copy of that saddle from the site that its barrier counts from, by transition-state theory with no tunnelling or recrossing. Every method takes r²SCAN+rVV10's prefactors, which treat the adatom alone, on a held slab, as a quantum harmonic oscillator. The prefactors haven't been checked against measurements, and an error of 0.1 eV in a barrier changes a rate 49-fold at 25 °C and 5.6-fold at 400 °C.", "hopping, in the easiest direction": {"prefactor": "1.8e12, 1.8e12, 1.8e12, 1.8e12 (from vibrations of 1.1, 1.1 and 4.1 THz at the site, and 0.8 and 2.9 THz across the saddle)", "note": "The barrier is under 3 kT from 25 °C in HSE06, and from 100 °C in rev-vdW-DF2, and from 250 °C in PBEsol, and from 400 °C in r²SCAN+rVV10. The motion is then no longer by separate hops, and the rate is only a scale.", "r²SCAN+rVV10": "5.6e9, 1.8e10, 6.7e10, 1.4e11", "rev-vdW-DF2": "4.9e10, 1.0e11, 2.3e11, 3.7e11", "PBEsol": "1.3e10, 3.4e10, 1.1e11, 2.0e11", "HSE06": "1.0e11, 1.8e11, 3.5e11, 5.0e11", "fastest_over_slowest": "18, 10, 5.2, 3.6"}}, "routes_in_r²SCAN+rVV10": {"barrier for hopping, in the easiest direction": "Routes of this height span the whole plane. On the corrected potential one of them has 1 move, of 2.5 Å, and advances by (-2.5, 0.0) Å."}, "sites_and_saddles_in_r²SCAN+rVV10": {"lowest site": {"place": "the site above N", "nearest_neighbours_A": "1 N at 2.09, 1 B at 2.57, 2 B at 2.58", "height_over_the_clean_slab's_outermost_atom_A": 2.13, "most_displaced_atom_of_the_slab": "N, by 0.04 Å", "adatom's_Bader_charge_e": 0.01, "adatom's_Hirshfeld_moment_muB": 0.82, "cell's_moment_muB": 1.0, "highest_filled_and_lowest_empty_level_at_the_sampled_k_points_from_the_vacuum_eV": {"r²SCAN+rVV10": [-4.32, -2.76], "HSE06+D3(BJ)": [-4.26, -2.37]}, "atoms_around_the_adatom_A": "Cu 0.00 0.00 0.00; N -0.01 -0.01 -2.09; B -0.01 1.48 -2.11; B 1.28 -0.75 -2.11; B -1.29 -0.75 -2.11; N 1.26 2.19 -2.14; N 2.53 -0.01 -2.13; N -1.28 2.19 -2.13; N 1.26 -2.21 -2.13; N -2.55 -0.01 -2.13; N -1.28 -2.21 -2.13; B 2.53 1.46 -2.13; B -2.55 1.46 -2.13; B -0.01 -2.94 -2.13"}, "saddle of the hop": {"energy_over_the_lowest_site_eV": 0.149, "place": "0.6 Å from the site above B", "nearest_neighbours_A": "1 B at 2.24, 1 N at 2.52", "height_over_the_clean_slab's_outermost_atom_A": 2.19, "most_displaced_atom_of_the_slab": "B, by 0.04 Å", "adatom's_Bader_charge_e": 0.03, "adatom's_Hirshfeld_moment_muB": 0.79, "cell's_moment_muB": 1.0, "highest_filled_and_lowest_empty_level_at_the_sampled_k_points_from_the_vacuum_eV": {"r²SCAN+rVV10": [-4.52, -3.07], "HSE06+D3(BJ)": [-4.4, -2.67]}, "adatom's_rough_share_of_the_motion_along_the_path": 0.94, "atoms_around_the_adatom_A": "Cu 0.00 0.00 0.00; B 0.01 -0.62 -2.15; N -1.27 0.13 -2.18; N 1.28 0.13 -2.18; B -1.27 1.60 -2.19; B 1.28 1.60 -2.19; N 0.01 -2.08 -2.20; N 0.01 2.33 -2.20; B -2.54 -0.61 -2.18; B 2.55 -0.61 -2.18; B -1.26 -2.81 -2.19; B 1.28 -2.81 -2.19; N -2.53 -2.07 -2.19; N 2.54 -2.07 -2.19; N -2.53 2.32 -2.19; N 2.54 2.32 -2.19"}}, "in_the_other_searches": {"rev-vdW-DF2": {"lowest site": {"place": "the site above N", "nearest_neighbours_A": "1 N at 2.15, 3 B at 2.64", "size_of_the_adatom's_moment_muB": 0.8}, "saddle of the easiest hop": {"place": "the site above B", "nearest_neighbours_A": "1 B at 2.29", "size_of_the_adatom's_moment_muB": 0.77}}}, "clean_surface": {"band_edges_on_a_Γ_centred_3x3_mesh_from_the_vacuum_eV": {"r²SCAN+rVV10": [-6.1, -0.86], "HSE06+D3(BJ)": [-6.63, -0.92]}, "the_same_at_the_k_points_of_the_adatom's_runs,_which_can_miss_the_edges": {"r²SCAN+rVV10": [-6.28, -0.86], "HSE06+D3(BJ)": [-6.82, -0.92]}}, "free_atom": {"moment_muB": {"r²SCAN+rVV10": 1.0, "rev-vdW-DF2": 1.0, "PBEsol": 1.0, "HSE06+D3(BJ)": 1.0}}, "run_times": ["r²SCAN+rVV10 scan of a sheet's lattice constant in the DFT code (2 atoms): 7 s on 8 vCPUs (AMD EPYC).", "r²SCAN+rVV10 relaxation of a clean slab (50 atoms): 41 s on 16 vCPUs (AMD EPYC).", "search for sites and paths on the learned potential PET-MAD-S v1.6.0 (51 atoms): 46 s on 8 vCPUs (AMD EPYC).", "r²SCAN+rVV10 single points that steer the search in the DFT code, 4 runs (51 atoms): 35 to 123 s each on 16 vCPUs (AMD EPYC, AMD EPYC 9755, Intel Xeon).", "search for sites and paths on the learned potential PET-OMat-S v1.0.0, corrected to the DFT points so far, 7 runs (51 atoms): 58 to 141 s each on 8 vCPUs (AMD EPYC, Intel Xeon).", "r²SCAN+rVV10 points that settle a minimum, and its search for lower states, in the DFT code (51 atoms): 90 s on 16 vCPUs (AMD EPYC).", "r²SCAN+rVV10 points that settle a saddle, and its search for lower states, in the DFT code (51 atoms): 170 s on 16 vCPUs (AMD EPYC).", "r²SCAN+rVV10 single point of a clean slab, with the search for lower states, in the DFT code (50 atoms): 85 s on 16 vCPUs (Intel Xeon).", "r²SCAN+rVV10 states of a free atom in the DFT code (1 atoms): 30 s on 8 vCPUs (AMD EPYC).", "r²SCAN+rVV10 single point of a clean slab, for its band edges, in the DFT code (50 atoms): 13 s on one H100.", "r²SCAN+rVV10 single points for the adatom's vibrations in the DFT code, 2 runs (51 atoms): 144 to 171 s each on 16 vCPUs (Intel Xeon 6975P-C).", "rev-vdW-DF2 scan of a sheet's lattice constant in the DFT code (2 atoms): 8 s on 8 vCPUs (AMD EPYC).", "rev-vdW-DF2 relaxation of a clean slab, 2 runs (50 atoms): 16 to 57 s each on 16 vCPUs (AMD EPYC 9755, Intel Xeon 6975P-C).", "rev-vdW-DF2 single point of a clean slab, with the search for lower states, in the DFT code (50 atoms): 41 s on 16 vCPUs (Intel Xeon).", "rev-vdW-DF2 states of a free atom in the DFT code (1 atoms): 20 s on 8 vCPUs (AMD EPYC).", "rev-vdW-DF2 points that settle a minimum, and its search for lower states, in the DFT code (51 atoms): 85 s on 16 vCPUs (Intel Xeon).", "rev-vdW-DF2 points that settle a saddle, and its search for lower states, in the DFT code, 3 runs (51 atoms): 148 to 221 s each on 16 vCPUs (Intel Xeon).", "rev-vdW-DF2 single points that steer the search in the DFT code (51 atoms): 37 s on 16 vCPUs (AMD EPYC 9755).", "PBEsol scan of a sheet's lattice constant in the DFT code (2 atoms): 7 s on 8 vCPUs (AMD EPYC).", "PBEsol relaxation of a clean slab, 2 runs (50 atoms): 7 to 58 s each on 16 vCPUs (AMD EPYC 9755).", "PBEsol single point of a clean slab, with the search for lower states, in the DFT code (50 atoms): 41 s on 16 vCPUs (Intel Xeon).", "PBEsol states of a free atom in the DFT code (1 atoms): 11 s on 8 vCPUs (AMD EPYC).", "PBEsol points that settle a minimum, and its search for lower states, in the DFT code (51 atoms): 80 s on 16 vCPUs (AMD EPYC).", "PBEsol points that settle a saddle, and its search for lower states, in the DFT code (51 atoms): 182 s on 16 vCPUs (Intel Xeon).", "HSE06+D3(BJ) single point of a clean slab, with the search for lower states, in the DFT code (50 atoms): 25 s on one H100.", "HSE06+D3(BJ) states of a free atom in the DFT code (1 atoms): 29 s on 8 vCPUs (AMD EPYC).", "HSE06+D3(BJ) single point of a clean slab, for its band edges, in the DFT code (50 atoms): 9 s on one H100.", "HSE06+D3(BJ) single points, with the search for lower states, in the DFT code (51 atoms): 36 s on one H100."]}